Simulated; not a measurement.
{"formula": "Ag2GeTe2S", "space_group": "Cmc2_1", "property": "point defect", "of": {"defect": "Sr on Ag's site"}, "method": {"name": "HSE06 supercell at one k-point, with the atoms held where r²SCAN+rVV10 left them after a search in PBEsol, and corrected for its size", "program": "VASP 6.6.1, with our DFT code for the band gap and the permittivities, and pydefect 0.10.1 for the correction"}, "notes": ["Charges from +1 to −1 were calculated, in a supercell of 48 atoms whose images lie 10.0 Å apart. There, at one mean-value k-point, away from Γ, VASP relaxed eleven defect structures with PBEsol, and then, with r²SCAN+rVV10, the best at each charge that the defect held. A relaxation stops, often at its first step in the second functional, once it is predicted to gain under 4 meV more in the first or 8 meV in the second, and that gain is counted. One that runs out of steps may have up to 50 meV left. The size correction (after Kumagai and Oba) uses a static permittivity of 12.4 to 16.2 by axis, from our DFT code's perturbation theory with r²SCAN. That functional gives this crystal a direct gap of only 0.48 eV, so the permittivity is a rough one, from a coarse k-mesh that avoids the points of high symmetry.", "Only the nearest neighbours are listed, so longer bonds may be left out.", "The remaining notes are on the crystal's structure and ground state.", "r²SCAN+rVV10 puts Cu's and Ag's filled d levels too high, so such a compound's gap is typically 0.6 to 1.1 eV too narrow, and can close."], "caution": "Some of these results are doubtful; see the notes after them.", "values": {"host_band_gap_eV": 0.68, "stable_charges": [1, 0, -1], "transition_levels": [{"charges": "+1/0", "above_valence_band_eV": 0.53, "below_conduction_band_eV": 0.15}, {"charges": "0/-1", "above_valence_band_eV": 0.53, "below_conduction_band_eV": 0.15}]}, "structure": {"cell": {"a": 13.102, "b": 7.352, "c": 6.824}, "sites": [["Ag", "8b", 0.1386, 0.1679, 0], ["Ge", "4a", 0, 0.355, 0.4977], ["Te", "8b", 0.1633, 0.1932, 0.3988], ["S", "4a", 0, 0.3616, 0.8517]], "relaxed_in": "r²SCAN+rVV10", "starting_structure": "a calculated one from the Alexandria database"}, "ground_state": {"method": "r²SCAN+rVV10", "program": "our DFT code", "energy_above_hull_meV_per_atom": 59, "magnetic_order": "none"}, "notes_on_the_results": {"notes": ["VASP then ran HSE06 on three of the defect's structures and on the perfect cell, with the atoms held. Those are the states that were stable in r²SCAN or might become so, and the hybrid hasn't tested any other charge. The valence-band top is the perfect cell's highest level, moved by r²SCAN's step from its k-point to the true top, and the gap of 0.7 eV is HSE06's by our DFT code. These values leave out spin–orbit coupling, which narrows the ground state's gap by 0.03 eV.", "As the Fermi level rises through the gap, the defect's charge goes from +1 to 0, then −1. (+1/0) lies 0.53 eV above the valence-band top and 0.15 eV below the conduction-band bottom. (0/−1) lies 0.53 eV above the valence-band top and 0.15 eV below the conduction-band bottom.", "Counting from the valence-band top, the study from r²SCAN+rVV10's energies, in the same gap, has (+1/0) at 0.45 eV; (0/−1) at 0.46 eV.", "At a charge of +1, it has 1 S at 2.87 Å and 4 Te at 3.16 to 3.51 Å, where Ag had 1 S at 2.52 Å and 3 Te at 2.75 to 2.87 Å, and lies 0.6 Å off the site, and one Te atom has moved 0.8 Å away from the defect's site. At a charge of 0, with one unpaired electron and 52% of the atoms' spin on one Ge, one S and one Te, it has 1 S at 2.88 Å and 4 Te at 3.18 to 3.45 Å, where Ag had 1 S at 2.52 Å and 3 Te at 2.75 to 2.87 Å, and lies 0.6 Å off the site, and one Te atom has moved 0.9 Å away from the defect's site. At a charge of −1, it has 1 S at 2.79 Å and 4 Te at 3.23 to 3.59 Å, where Ag had 1 S at 2.52 Å and 3 Te at 2.75 to 2.87 Å, and lies 0.5 Å off the site.", "At a charge of −1 at least one starting structure didn't settle, or rearranged the whole cell, and is left out. Not every starting structure settled in the search for a distortion that traps an electron at a charge of +1, so a lower state at a charge of 0 may have been missed.", "The charge 0 is stable by only 0.01 eV, which is within this method's error, so it may not be stable at all."], "on_the_method": {"known_error": "Twenty donors' levels were 0.13 eV from measured ones on average, but the eight deeper than 0.1 eV were 0.3 off and the worst 1.2."}}, "run_times": {"this_property": ["Our DFT code, r²SCAN single point, 2 runs (12 atoms): 17 s (36 k-points) and 28 s (120 k-points) on 4 vCPUs (AMD EPYC).", "Our DFT code, r²SCAN single point with band energies, 2 runs (12 atoms, 72 k-points): 29 s (bands at 22 k-points) and 3.0 min (bands at 86 k-points) on 4 vCPUs (AMD EPYC).", "Our DFT code, HSE06 single point with band energies, 2 runs (12 atoms, 48 k-points): 3.8 min (bands at 4 k-points) and 3.8 min (bands at 5 k-points) on 16 vCPUs (AMD EPYC).", "Our DFT code, HSE06 single point (12 atoms, 48 k-points): 2.4 min on 16 vCPUs (AMD EPYC).", "Our DFT code, r²SCAN single point with band energies (12 atoms, 64 k-points, bands at 4 k-points): 19 s on 4 vCPUs (AMD EPYC).", "Our DFT code, r²SCAN DFPT permittivity and Born charges with their ground state (12 atoms, 36 k-points): 4.6 min on 16 vCPUs (AMD EPYC).", "Our DFT code, r²SCAN DFPT Γ-point phonons with their ground state (12 atoms, 36 k-points): 36 min on 16 vCPUs (AMD EPYC).", "pydefect, finite-size charge corrections, 12 runs: 2 to 3 s each on 4 vCPUs, summing to 31 s.", "Its runs, timed or not, include those on the perfect crystal, and the semilocal search for the defect's structures."]}}